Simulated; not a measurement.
{"material": "amorphous Dy₀.₆Er₀.₄O₁.₅ on 4H-SiC", "family": "amorphous insulators on GaN and silicon carbide", "design": {"channel": "4H-SiC", "host": "Dy", "guest": "Er", "share": 0.4, "nitrogen": 0}, "what": "one cell of amorphous Dy₀.₆Er₀.₄O₁.₅", "formula": "Dy24Er16O60", "method": "Quenched from the melt with the learned potential PET-MAD, which also gave the vibrations, and relaxed with its cell in r²SCAN (our DFT code). The gap with vibrations is from one snapshot, so its difference from the gap at rest is noisy. A gap is at Γ. It passes over one filled level for every 20 anions, and up to as many empty ones that are spread over fewer than ten atoms. The optical permittivity is from r²SCAN in VASP.", "check_against_measurements": {"summary": "Barriers for holes were compared with 18 photoemission values from three groups, mostly of simple oxides on GaN. A change of insulator within one group's values was 0.63 eV off, against 1.03 eV for predicting no change, but among the metal oxides alone it was hardly better than predicting no change. Barriers for electrons failed the same check (1.6 eV off, no better than no change), and oxynitrides, the interface's own dipole and the other properties are unchecked.", "properties": {"barrier for holes": {"bar": "missed, with an error in a change of 0.63 eV, where 0.5 was allowed and predicting no change gives 1.03", "least_change_taken_as_resolved": "0.65 eV"}}, "failed": {"barrier for electrons": "an error in a change of 1.63 eV, against a bar of 0.50 and 1.60 for predicting no change"}}, "known_limit": "Against 12 measured cases on GaN and SiC, ten of this method's conduction edges were within about 0.8 eV, as often high as low. MgO's was about 3 eV too low, and that of an oxide of Al and Ti 1.5 eV too high. So a change in the barrier for electrons between insulators was no better than predicting none. Where our DFT code holds a lanthanide's 4f shell in the core, it uses pslibrary's PAW files with an added f projector. That projector was set by agreement with VASP, so a repeat in VASP isn't wholly independent.", "caveats": ["The learned potential treated Dy as Y. DFT has Dy with its 4f shell in the core, so the edges leave out any 4f levels.", "The learned potential treated Er as Y. DFT has Er with its 4f shell in the core, so the edges leave out any 4f levels.", "By our own rule, a cell is partly crystallised if its cations' strongest Bragg peak is over half a perfect crystal's. Glassy ones have 0.15 to 0.4 of it, and some lie between.", "The hybrid's gaps of these glasses can miss those of real films by about 2 eV either way. Silica's is 9.9 eV against a measured 8.9 (Afanas'ev and Stesmans, 2000), and MgO's barriers on GaN are 2.3 eV for holes and 0.1 for electrons, against a measured 1.2 and 2.8 (Supardan and colleagues, 2019)."], "quench_ps": 13.8, "partly_crystallised": false, "density_g_cm3": 8.265, "optical_permittivity_zz": 3.779, "gap_ev": {"r2scan": 4.053, "hse06": 5.035, "dielectric_dependent_pbe0": 5.898, "dielectric_dependent_pbe0_with_vibrations": 5.709}, "cations": {"Dy": {"anions_around": 6.0, "median_bond_angstrom": 2.279}, "Er": {"anions_around": 5.875, "median_bond_angstrom": 2.244}}, "largest_force_left_ev_angstrom": 0.05, "structure_from_learned_potential": {"lattice_angstrom": [[11.576, 0.0, 0.0], [0.0, 11.576, 0.0], [0.0, 0.0, 11.576]], "sites_fractional": [["Er", 0.1784, 0.589, 0.4005], ["Er", 0.256, 0.7063, 0.0517], ["O", 0.5846, 0.9034, 0.2265], ["Dy", 0.0829, 0.9443, 0.9867], ["Dy", 0.5028, 0.4887, 0.9962], ["O", 0.3124, 0.5214, 0.0007], ["Er", 0.4885, 0.5334, 0.4301], ["Dy", 0.2429, 0.0199, 0.4642], ["O", 0.4766, 0.0912, 0.7639], ["O", 0.1793, 0.6333, 0.2082], ["Er", 0.4394, 0.794, 0.3216], ["O", 0.2814, 0.2888, 0.1042], ["Er", 0.1052, 0.301, 0.4539], ["Dy", 0.1498, 0.7954, 0.6677], ["O", 0.35, 0.6692, 0.4238], ["O", 0.2701, 0.1925, 0.5472], ["O", 0.5476, 0.1476, 0.5102], ["Er", 0.9325, 0.6538, 0.8975], ["O", 0.9648, 0.0826, 0.8245], ["O", 0.913, 0.5635, 0.0789], ["Dy", 0.5959, 0.3178, 0.2123], ["Dy", 0.6448, 0.7163, 0.8544], ["Er", 0.3836, 0.2448, 0.7055], ["O", 0.8198, 0.7962, 0.8786], ["O", 0.4287, 0.0709, 0.017], ["O", 0.0765, 0.3766, 0.9012], ["O", 0.7644, 0.5894, 0.5824], ["O", 0.5932, 0.3657, 0.3965], ["Dy", 0.26, 0.3407, 0.9273], ["O", 0.8153, 0.7823, 0.1862], ["Er", 0.335, 0.9846, 0.8537], ["O", 0.2665, 0.9059, 0.0243], ["Dy", 0.4213, 0.2798, 0.4433], ["O", 0.3214, 0.4334, 0.3933], ["Dy", 0.9951, 0.144, 0.2304], ["Dy", 0.6688, 0.4788, 0.6879], ["Er", 0.8075, 0.9805, 0.8961], ["Er", 0.1154, 0.0976, 0.7092], ["O", 0.0625, 0.7568, 0.0152], ["Dy", 0.6922, 0.641, 0.1946], ["O", 0.4669, 0.8365, 0.8632], ["O", 0.0227, 0.6339, 0.7293], ["Er", 0.4962, 0.8896, 0.0522], ["Dy", 0.3885, 0.5307, 0.7137], ["Dy", 0.9943, 0.2209, 0.9638], ["Dy", 0.2959, 0.1111, 0.1629], ["O", 0.7057, 0.1009, 0.7929], ["O", 0.4417, 0.1965, 0.275], ["O", 0.5232, 0.6286, 0.596], ["O", 0.922, 0.2734, 0.3776], ["O", 0.1147, 0.4057, 0.2929], ["O", 0.118, 0.1091, 0.0815], ["O", 0.9521, 0.5969, 0.3414], ["O", 0.4772, 0.4665, 0.1898], ["O", 0.9204, 0.2921, 0.1178], ["O", 0.3042, 0.9308, 0.6335], ["O", 0.6241, 0.3293, 0.0218], ["Dy", 0.7963, 0.4178, 0.0048], ["Dy", 0.8457, 0.2072, 0.7137], ["O", 0.7756, 0.5459, 0.8519], ["O", 0.6342, 0.8366, 0.692], ["Er", 0.5687, 0.1652, 0.9239], ["O", 0.2476, 0.1641, 0.8247], ["O", 0.8475, 0.7991, 0.5039], ["O", 0.905, 0.0207, 0.0538], ["O", 0.3523, 0.9725, 0.3162], ["Er", 0.9296, 0.4278, 0.2548], ["Er", 0.7643, 0.9665, 0.1804], ["O", 0.7883, 0.0832, 0.5593], ["O", 0.1021, 0.7347, 0.4978], ["O", 0.6087, 0.6568, 0.0304], ["O", 0.1476, 0.9291, 0.8114], ["O", 0.6892, 0.1414, 0.2807], ["O", 0.1531, 0.1385, 0.3367], ["O", 0.7464, 0.3275, 0.6173], ["O", 0.4686, 0.394, 0.6042], ["O", 0.5957, 0.6719, 0.3543], ["O", 0.0263, 0.2583, 0.6451], ["Dy", 0.7352, 0.2415, 0.4496], ["Dy", 0.5372, 0.0431, 0.3474], ["O", 0.0809, 0.9836, 0.5614], ["O", 0.4071, 0.7498, 0.1456], ["O", 0.2535, 0.4019, 0.7355], ["O", 0.9125, 0.996, 0.3027], ["Dy", 0.4405, 0.802, 0.653], ["O", 0.66, 0.9952, 0.0109], ["Dy", 0.6143, 0.0258, 0.6423], ["Dy", 0.9408, 0.6329, 0.5312], ["Er", 0.0746, 0.4369, 0.7183], ["Dy", 0.6721, 0.7445, 0.5214], ["O", 0.4458, 0.3265, 0.868], ["O", 0.2966, 0.6917, 0.7087], ["O", 0.5383, 0.5584, 0.8198], ["O", 0.5339, 0.8924, 0.4873], ["Dy", 0.9139, 0.9639, 0.4813], ["O", 0.7399, 0.4532, 0.1997], ["O", 0.8425, 0.2921, 0.8781], ["Er", 0.9846, 0.7008, 0.1865], ["Dy", 0.2834, 0.4448, 0.1983], ["O", 0.0776, 0.478, 0.5305]]}, "structure_after_r2scan": {"lattice_angstrom": [[11.679, 0.227, -0.162], [0.227, 11.069, 0.026], [-0.162, 0.026, 11.719]], "sites_fractional": [["Er", 0.1844, 0.5898, 0.4009], ["Er", 0.2544, 0.7089, 0.0661], ["O", 0.5799, 0.8934, 0.2254], ["Dy", 0.0797, 0.9472, 0.9856], ["Dy", 0.5003, 0.5063, 0.9939], ["O", 0.3101, 0.5355, 0.9935], ["Er", 0.4837, 0.5323, 0.4449], ["Dy", 0.2298, 0.9995, 0.4732], ["O", 0.4745, 0.0969, 0.7548], ["O", 0.1826, 0.6224, 0.2113], ["Er", 0.4347, 0.7957, 0.3283], ["O", 0.256, 0.2811, 0.0778], ["Er", 0.082, 0.2846, 0.4557], ["Dy", 0.1549, 0.7876, 0.6752], ["O", 0.3488, 0.6802, 0.4359], ["O", 0.2637, 0.189, 0.5275], ["O", 0.5525, 0.1506, 0.5011], ["Er", 0.9568, 0.6436, 0.898], ["O", 0.9767, 0.0865, 0.8499], ["O", 0.9275, 0.5564, 0.0795], ["Dy", 0.5944, 0.3157, 0.2053], ["Dy", 0.6678, 0.741, 0.872], ["Er", 0.3613, 0.2408, 0.6873], ["O", 0.856, 0.8052, 0.8753], ["O", 0.444, 0.0704, 0.0055], ["O", 0.0785, 0.4127, 0.8917], ["O", 0.7872, 0.5924, 0.5819], ["O", 0.5809, 0.369, 0.3865], ["Dy", 0.2616, 0.3615, 0.9128], ["O", 0.8064, 0.7642, 0.1907], ["Er", 0.3391, 0.9837, 0.8522], ["O", 0.2742, 0.9159, 0.0297], ["Dy", 0.4083, 0.2754, 0.4286], ["O", 0.3241, 0.445, 0.3753], ["Dy", 0.9777, 0.1301, 0.2274], ["Dy", 0.6941, 0.5026, 0.7028], ["Er", 0.8135, 0.9868, 0.9084], ["Er", 0.108, 0.0885, 0.7238], ["O", 0.0688, 0.7554, 0.024], ["Dy", 0.6708, 0.6452, 0.2064], ["O", 0.4675, 0.8359, 0.8606], ["O", 0.0313, 0.6371, 0.7235], ["Er", 0.4993, 0.8687, 0.0502], ["Dy", 0.4092, 0.5183, 0.7185], ["Dy", 0.0155, 0.2473, 0.97], ["Dy", 0.3038, 0.0975, 0.1385], ["O", 0.7041, 0.1111, 0.8033], ["O", 0.4349, 0.1983, 0.2564], ["O", 0.5426, 0.6161, 0.603], ["O", 0.9023, 0.2811, 0.3776], ["O", 0.1117, 0.3645, 0.2892], ["O", 0.1124, 0.0996, 0.0993], ["O", 0.9727, 0.5974, 0.3366], ["O", 0.4661, 0.4581, 0.1718], ["O", 0.9172, 0.2948, 0.1138], ["O", 0.3068, 0.9368, 0.6473], ["O", 0.6218, 0.3352, 0.0131], ["Dy", 0.7926, 0.4271, 0.0087], ["Dy", 0.8451, 0.2123, 0.7208], ["O", 0.7901, 0.567, 0.8623], ["O", 0.6413, 0.8366, 0.6959], ["Er", 0.5547, 0.1832, 0.9049], ["O", 0.2452, 0.1697, 0.8207], ["O", 0.8456, 0.8121, 0.493], ["O", 0.896, 0.0177, 0.0676], ["O", 0.343, 0.9788, 0.32], ["Er", 0.9312, 0.4266, 0.2529], ["Er", 0.7569, 0.9514, 0.1799], ["O", 0.7914, 0.0877, 0.5674], ["O", 0.1126, 0.7441, 0.4962], ["O", 0.6008, 0.6706, 0.035], ["O", 0.159, 0.9213, 0.8217], ["O", 0.6838, 0.1354, 0.279], ["O", 0.0842, 0.0954, 0.3874], ["O", 0.7331, 0.3321, 0.6258], ["O", 0.4419, 0.3853, 0.5856], ["O", 0.588, 0.6691, 0.368], ["O", 0.0202, 0.2556, 0.6487], ["Dy", 0.7245, 0.2496, 0.4543], ["Dy", 0.5353, 0.0414, 0.3439], ["O", 0.0767, 0.9672, 0.5904], ["O", 0.4082, 0.7417, 0.1564], ["O", 0.2522, 0.4067, 0.7242], ["O", 0.8979, 0.9769, 0.2965], ["Dy", 0.4486, 0.8001, 0.6607], ["O", 0.6712, 0.9236, 0.9985], ["Dy", 0.6194, 0.033, 0.6428], ["Dy", 0.951, 0.6452, 0.519], ["Er", 0.0775, 0.441, 0.7041], ["Dy", 0.6779, 0.7483, 0.5234], ["O", 0.4429, 0.3422, 0.8475], ["O", 0.3112, 0.6831, 0.7038], ["O", 0.5578, 0.5716, 0.8244], ["O", 0.5316, 0.8939, 0.4897], ["Dy", 0.9251, 0.979, 0.4762], ["O", 0.7383, 0.4574, 0.1986], ["O", 0.8589, 0.311, 0.8772], ["Er", 0.9801, 0.7013, 0.1824], ["Dy", 0.277, 0.4334, 0.192], ["O", 0.0833, 0.4754, 0.5215]]}, "run_times": ["r²SCAN and HSE06 on the channel's crystal in our DFT code (8 atoms): 8 s on 16 vCPUs (Intel Xeon).", "melt, quench and vibrations of the glass with PET-MAD, 6 runs (100 atoms): 911 to 1,577 s each on 4 vCPUs (AMD EPYC, Intel Xeon).", "r²SCAN relaxation of the glass in our DFT code, 6 runs (100 atoms): 130 to 824 s each on 16 vCPUs (Intel Xeon).", "levels of the glass in our DFT code, once with HSE06 and twice with dielectric-dependent PBE0, 6 runs (100 atoms): 426 to 538 s each on 16 vCPUs (Intel Xeon).", "melt and quench of the insulator on the channel with PET-MAD, 10 runs (275 atoms): 798 to 2,029 s each on 16 vCPUs (AMD EPYC, Intel Xeon).", "r²SCAN relaxation of the stack in our DFT code, 10 runs (371 atoms): 338 to 924 s each on 16 vCPUs (Intel Xeon)."]}